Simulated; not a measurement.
{"formula": "Cs2AuBr4", "space_group": "P4/mmm", "property": "Bader charges", "method": {"name": "r²SCAN+rVV10, with Bader's analysis of the density", "program": "our DFT code", "known_error": "In our tests on over 100 crystals, our DFT code's and VASP's mean charges of an element differed by 0.01 e in the median, and by about 0.3 e at most, in perchlorates, where our DFT code's match a calculation with all the electrons."}, "notes": ["A Bader charge is not an oxidation state: in a salt it's usually smaller, and in an alloy it also counts how the atoms share the space.", "Our own script averages the atoms' charges, and gives any maximum of the density on a bond between two like atoms of a non-metal or metalloid to those atoms.", "The values leave out spin–orbit coupling.", "The remaining notes are on the crystal's structure and ground state.", "Without a U, the gap in r²SCAN+rVV10 of a compound with moments on an open d shell can be several times too narrow.", "r²SCAN+rVV10 can choose the wrong magnetic order, or give one to a crystal that really has none."], "caution": "The crystal's structure or ground state is in some doubt; see the notes after the results.", "structure": {"cell": {"a": 7.795, "c": 4.754}, "sites": [["Cs", "2e", 0, 0.5, 0.5], ["Au", "1a", 0, 0, 0], ["Br", "4j", 0.234, 0.234, 0]], "relaxed_in": "r²SCAN+rVV10", "starting_structure": "a calculated one from the Alexandria database"}, "values": {"mean_charges_e": {"Cs": 0.85, "Au": 0.41, "Br": -0.53}, "mean_basin_volumes_Å3": {"Cs": 38.0, "Au": 29.4, "Br": 39.5}}, "ground_state": {"method": "r²SCAN+rVV10", "program": "our DFT code", "energy_above_hull_meV_per_atom": 76, "magnetic_order": "antiferromagnetic"}, "notes_on_the_results": {"notes": ["The basins leave out 9% of the cell, where the density is under 0.001 electrons per bohr³.", "The remaining notes are on the crystal's structure and ground state.", "Learned potentials relaxed some other structures of this formula and put them higher, and DFT didn't calculate them, so one may still be lower."]}, "run_times": {"this_property": ["Our DFT code, r²SCAN+rVV10 single point with Bader charges (14 atoms, 4×4×4 k-mesh, spin-polarised): 62 s on 16 vCPUs (Intel Xeon)."]}}